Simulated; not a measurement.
{"material": "amorphous SiO₂/largely crystalline HfO₂ with an oxide layer of 75% Ba and 25% Mg", "family": "dipole layers between amorphous silica and largely crystalline hafnia", "design": {"dopant": "Ba", "codopant": "Mg", "share": 25}, "added_cations_1e14_per_cm2": {"Ba": 5.44, "Mg": 1.81}, "method": "Learned potentials made this structure. NEP89 quenched the two films, and PET-MAD relaxed them, and then, with every mass set to 25 u, melted the middle of the stack at 5000 K, held it at 3200 K for 4.5 ps, cooled it to 1400 K in 9 ps and then to 100 K, and relaxed it. r²SCAN at 500 eV (PAW, Γ point, dipole correction) then relaxed it for up to 12 steps, towards 0.12 eV/Å. Atoms tagged 0 stayed where the potentials put them, and those tagged 2 moved as one body. The undoped stacks' and crystalline oxides' values were calculated beforehand in the DFT code, with the same PAW files. A threshold shift is the vacuum step of a blank, which is the same stack with a layer of HfO₂, less this stack's.", "check_against_measurements": "This method missed its check: for six elements, differences between mean shifts were 0.32 V off, where 0.25 was allowed and predicting no change gives 0.44. That supports a large change's direction, and not its size. The other quantities are unchecked. No measured shift was compared for Ba.", "limits": "There is no silicon channel, gate metal or fixed charge, and the layer was put at the interface by hand. The potentials have no explicit long-range electrostatics. PET-MAD's energies favour large dipoles more than r²SCAN's do, so it probably exaggerates differences between layers. The slab's free faces can set its gap. The melt's height is fixed by an assumed volume for each oxide, which the added thickness mostly repeats.", "note": "This is one small glass. Its step scatters from glass to glass by 0.6 to 1.2 V, depending on the layer, so only the mean of many is a prediction. A state's shares are as the DFT code divides it among the atoms, and another division would give other shares.", "zero_of_the_shifts": "The blank only adds HfO₂ to HfO₂, which should shift nothing, yet its vacuum step lies 0.26 ± 0.05 V from that of the stack with no layer, for an unknown cause. So the zero of these shifts is unsure by about that much, and those from the blank were mostly more negative than the measured ones.", "threshold_shift_of_all_cells_V": {"mean": -1.314, "standard_error": 0.082, "cells": 126, "mean_from_the_stack_with_no_layer": -1.048}, "r2SCAN": {"vacuum_step_hafnia_less_silica_eV": -1.06, "slab_gap_eV": 4.349, "highest_filled_state_shares": {"O": 0.94, "Si": 0.0, "Hf": 0.04, "Mg": 0.0, "Ba": 0.02}, "lowest_empty_state_shares": {"O": 0.59, "Si": 0.07, "Hf": 0.13, "Mg": 0.03, "Ba": 0.17}, "threshold_shift_V": -0.499, "largest_force_left_eV_per_angstrom": 0.059, "dopants": {"Ba": {"effective_coordination_number": 5.54, "oxygen_bond_angstrom": 2.728, "share_of_its_oxygens_on_Si": 0.67, "share_of_its_oxygens_on_Hf": 0.44}, "Mg": {"effective_coordination_number": 3.21, "oxygen_bond_angstrom": 1.919, "share_of_its_oxygens_on_Si": 1.0, "share_of_its_oxygens_on_Hf": 0.0}}, "Si_O_Si_bridges": 40, "oxygens_on_one_Si": 16, "O_O_bonds": 0}, "structure_from_the_learned_potentials": {"cell_angstrom": [10.5, 10.5, 29.0], "elements": "O O Si O O O O Si Si O O Si O O O Si O O Si Si Si O O Si O O O Si O O Si Si O O O O O Si Si O O O Si Si O O Si O O Si O O O O O O O O O Si O Si Si O O O O Si Si O O Si O Hf O Hf O Hf Hf O O Hf Hf O O O O Hf O O O O O O O Hf O Hf O Hf O Hf O O Hf O O Hf O O O Hf O Hf O O O O O Hf O O O Hf O O O O Hf Hf O Hf Hf Hf O O O Hf O O O O O Hf O O Mg O O Ba Ba O O O Ba Ba Ba Mg Ba O", "tags": "0111010001010011100100100000110011000100101011101110101000011010111101111122111211212222112221121111121221112222222211111211121212211212222112221111111111111111", "positions_angstrom": [[2.293, 9.936, 7.103], [7.84, 0.655, 9.91], [5.658, 9.937, 11.961], [2.648, 5.453, 10.714], [10.026, 10.475, 7.308], [8.84, 7.31, 11.663], [7.614, 9.796, 6.0], [3.198, 8.731, 6.509], [0.568, 2.601, 8.576], [5.336, 0.24, 10.54], [9.346, 1.275, 5.212], [2.591, 6.778, 14.792], [1.461, 1.271, 8.584], [9.196, 4.045, 5.343], [3.584, 3.058, 10.495], [7.252, 7.345, 12.327], [7.442, 7.485, 13.906], [6.15, 9.936, 8.155], [1.002, 10.329, 8.003], [6.821, 1.102, 14.286], [3.392, 6.002, 7.385], [3.493, 7.612, 7.662], [1.812, 3.595, 12.41], [0.441, 7.893, 5.709], [5.853, 1.203, 6.194], [0.282, 7.858, 7.35], [1.754, 5.787, 7.452], [6.083, 5.442, 6.651], [6.696, 8.734, 11.619], [2.469, 6.236, 13.157], [0.398, 6.431, 8.161], [9.341, 2.633, 6.132], [9.832, 2.478, 16.41], [2.034, 1.054, 11.383], [2.081, 8.043, 5.437], [0.166, 2.857, 7.034], [4.703, 9.292, 6.027], [2.917, 4.262, 9.608], [6.062, 10.117, 6.539], [10.09, 9.16, 5.127], [3.955, 2.258, 12.997], [6.029, 2.026, 8.654], [1.787, 5.205, 12.077], [9.2, 10.286, 5.903], [1.012, 9.611, 9.495], [1.434, 3.812, 9.177], [1.007, 10.279, 10.999], [9.614, 5.577, 7.565], [10.027, 0.392, 11.306], [2.858, 2.37, 11.859], [9.791, 2.368, 9.514], [6.267, 6.156, 8.094], [9.714, 7.222, 16.687], [4.55, 5.86, 6.184], [1.224, 9.105, 12.051], [10.116, 6.56, 5.197], [7.469, 5.895, 5.877], [5.995, 3.833, 6.654], [8.076, 2.392, 7.112], [6.349, 0.541, 9.317], [0.522, 5.002, 17.827], [9.087, 5.544, 5.988], [9.034, 1.495, 10.644], [3.85, 4.76, 8.355], [0.185, 5.518, 12.05], [8.595, 5.124, 10.267], [6.426, 6.117, 11.659], [9.654, 6.111, 10.88], [6.465, 2.39, 7.137], [6.86, 2.734, 14.263], [0.228, 6.638, 9.738], [0.537, 6.332, 16.889], [5.966, 0.399, 15.451], [8.099, 0.474, 19.764], [4.712, 0.436, 21.863], [8.204, 1.698, 23.442], [8.301, 9.801, 18.003], [1.176, 5.894, 19.759], [6.48, 3.198, 18.751], [6.45, 2.849, 23.871], [4.949, 1.961, 18.171], [2.984, 8.526, 18.694], [9.95, 4.284, 22.34], [3.091, 1.706, 19.9], [4.711, 5.686, 21.858], [9.957, 0.408, 23.816], [1.2, 0.442, 21.859], [4.706, 6.946, 23.439], [7.982, 1.881, 18.071], [4.874, 4.485, 18.206], [9.96, 8.099, 23.869], [8.207, 8.414, 22.056], [4.709, 8.413, 22.051], [6.445, 9.788, 20.208], [1.309, 5.998, 15.494], [4.705, 1.698, 23.442], [3.028, 2.844, 16.428], [4.761, 6.005, 19.592], [9.91, 9.76, 20.126], [8.847, 0.752, 16.496], [1.346, 9.885, 18.379], [1.202, 1.699, 23.441], [1.418, 7.311, 17.907], [1.201, 3.166, 22.049], [1.203, 6.949, 23.436], [3.083, 9.749, 20.292], [8.134, 4.497, 18.274], [3.206, 3.098, 18.369], [6.46, 0.408, 23.814], [4.704, 3.16, 22.047], [2.953, 5.656, 23.801], [9.957, 9.536, 22.343], [8.2, 5.692, 21.859], [2.952, 4.279, 22.337], [8.201, 3.165, 22.051], [1.195, 5.689, 21.856], [6.505, 1.807, 20.162], [2.774, 4.548, 19.901], [10.257, 9.929, 16.366], [8.194, 5.891, 19.762], [9.841, 7.09, 19.482], [2.954, 8.096, 23.867], [6.448, 4.548, 20.275], [4.797, 0.499, 19.686], [10.045, 4.531, 20.194], [6.455, 5.656, 23.815], [6.599, 6.921, 19.334], [6.454, 8.098, 23.873], [10.097, 8.796, 18.192], [6.46, 9.532, 22.345], [8.212, 0.441, 21.86], [1.202, 0.848, 19.787], [9.848, 3.223, 18.359], [6.453, 4.283, 22.342], [4.326, 7.185, 18.047], [9.952, 2.85, 23.869], [2.954, 0.407, 23.81], [8.206, 6.946, 23.443], [2.953, 2.848, 23.867], [2.869, 7.057, 20.117], [9.806, 1.764, 19.812], [1.206, 8.416, 22.045], [9.95, 5.658, 23.811], [2.957, 9.532, 22.342], [8.407, 0.635, 14.554], [4.328, 9.862, 17.99], [7.008, 6.086, 9.764], [1.236, 2.44, 18.463], [6.449, 0.599, 12.785], [3.33, 0.451, 15.638], [9.887, 8.659, 14.02], [2.258, 8.344, 14.646], [4.372, 9.43, 12.712], [8.52, 2.457, 11.797], [9.524, 3.277, 13.894], [6.17, 3.265, 11.61], [6.08, 8.109, 16.498], [2.819, 8.437, 12.747], [4.681, 3.992, 15.106], [4.041, 6.426, 15.29]]}, "structure_after_r2SCAN": {"cell_angstrom": [10.5, 10.5, 29.0], "elements": "O O Si O O O O Si Si O O Si O O O Si O O Si Si Si O O Si O O O Si O O Si Si O O O O O Si Si O O O Si Si O O Si O O Si O O O O O O O O O Si O Si Si O O O O Si Si O O Si O Hf O Hf O Hf Hf O O Hf Hf O O O O Hf O O O O O O O Hf O Hf O Hf O Hf O O Hf O O Hf O O O Hf O Hf O O O O O Hf O O O Hf O O O O Hf Hf O Hf Hf Hf O O O Hf O O O O O Hf O O Mg O O Ba Ba O O O Ba Ba Ba Mg Ba O", "tags": "0111010001010011100100100000110011000100101011101110101000011010111101111122111211212222112221121111121221112222222211111211121212211212222112221111111111111111", "positions_angstrom": [[2.293, 9.936, 7.103], [7.829, 0.648, 9.927], [5.662, 9.849, 11.931], [2.661, 5.422, 10.648], [10.026, 10.475, 7.308], [8.784, 7.182, 11.596], [7.614, 9.796, 6.0], [3.198, 8.731, 6.509], [0.568, 2.601, 8.576], [5.332, 0.181, 10.536], [9.346, 1.275, 5.212], [2.721, 6.48, 14.686], [1.461, 1.271, 8.584], [9.196, 4.045, 5.343], [3.633, 3.007, 10.424], [7.209, 7.236, 12.299], [7.433, 7.378, 13.867], [6.15, 9.936, 8.155], [1.002, 10.329, 8.003], [7.252, 0.941, 14.104], [3.392, 6.002, 7.385], [3.493, 7.612, 7.662], [1.895, 3.526, 12.341], [0.441, 7.893, 5.709], [5.853, 1.203, 6.194], [0.282, 7.858, 7.35], [1.754, 5.787, 7.452], [6.083, 5.442, 6.651], [6.622, 8.596, 11.557], [2.483, 6.18, 13.022], [0.398, 6.431, 8.161], [9.341, 2.633, 6.132], [9.85, 1.875, 16.281], [2.092, 1.006, 11.364], [2.081, 8.043, 5.437], [0.166, 2.857, 7.034], [4.703, 9.292, 6.027], [2.94, 4.216, 9.58], [6.062, 10.117, 6.539], [10.09, 9.16, 5.127], [4.084, 2.19, 12.9], [6.029, 2.026, 8.654], [1.798, 5.125, 11.988], [9.2, 10.286, 5.903], [1.084, 9.564, 9.461], [1.441, 3.798, 9.174], [1.085, 10.221, 10.971], [9.614, 5.577, 7.565], [10.093, 0.314, 11.207], [2.959, 2.308, 11.796], [9.784, 2.344, 9.49], [6.267, 6.156, 8.094], [9.74, 6.574, 16.444], [4.55, 5.86, 6.184], [1.33, 9.048, 12.024], [10.116, 6.56, 5.197], [7.469, 5.895, 5.877], [5.995, 3.833, 6.654], [8.076, 2.392, 7.112], [6.342, 0.539, 9.323], [0.588, 4.379, 17.561], [9.087, 5.544, 5.988], [9.08, 1.439, 10.63], [3.85, 4.76, 8.355], [0.192, 5.415, 11.987], [8.576, 5.001, 10.218], [6.395, 6.0, 11.641], [9.63, 5.989, 10.838], [6.465, 2.39, 7.137], [7.108, 2.545, 14.214], [0.194, 6.604, 9.733], [0.593, 5.742, 16.674], [6.726, 0.166, 15.465], [8.138, -0.171, 19.55], [4.746, -0.226, 21.628], [8.238, 1.036, 23.207], [8.278, 9.163, 17.818], [1.207, 5.286, 19.535], [6.516, 2.545, 18.537], [6.484, 2.187, 23.636], [4.992, 1.297, 17.905], [3.02, 7.906, 18.439], [9.984, 3.622, 22.104], [3.149, 1.067, 19.669], [4.745, 5.024, 21.622], [9.991, -0.254, 23.581], [1.234, -0.22, 21.623], [4.74, 6.284, 23.204], [8.044, 1.257, 17.933], [4.922, 3.836, 17.955], [9.993, 7.437, 23.634], [8.241, 7.752, 21.82], [4.742, 7.751, 21.815], [6.477, 9.131, 19.98], [1.463, 5.574, 15.299], [4.738, 1.036, 23.207], [3.098, 2.277, 16.189], [4.76, 5.339, 19.365], [9.945, 9.105, 19.887], [8.755, 0.198, 16.263], [1.372, 9.267, 18.128], [1.235, 1.037, 23.205], [1.429, 6.719, 17.709], [1.234, 2.504, 21.814], [1.237, 6.287, 23.2], [3.122, 9.11, 20.041], [8.167, 3.85, 18.057], [3.238, 2.454, 18.136], [6.494, -0.254, 23.578], [4.737, 2.498, 21.812], [2.987, 4.994, 23.566], [9.99, 8.874, 22.107], [8.233, 5.03, 21.623], [2.986, 3.617, 22.101], [8.235, 2.503, 21.816], [1.229, 5.027, 21.62], [6.509, 1.159, 19.948], [2.838, 3.938, 19.638], [10.126, 9.303, 16.155], [8.231, 5.237, 19.535], [9.857, 6.439, 19.237], [2.988, 7.434, 23.632], [6.467, 3.902, 20.042], [4.84, -0.145, 19.462], [10.084, 3.903, 19.963], [6.488, 4.994, 23.58], [6.634, 6.251, 19.046], [6.488, 7.436, 23.637], [10.112, 8.2, 17.948], [6.493, 8.87, 22.109], [8.246, -0.221, 21.625], [1.254, 0.202, 19.559], [9.896, 2.575, 18.192], [6.486, 3.621, 22.106], [4.325, 6.504, 17.828], [9.985, 2.188, 23.634], [2.988, -0.255, 23.574], [8.239, 6.284, 23.208], [2.987, 2.186, 23.632], [2.88, 6.449, 19.893], [9.868, 1.111, 19.635], [1.24, 7.754, 21.81], [9.984, 4.996, 23.576], [2.991, 8.87, 22.107], [8.825, 0.45, 14.174], [4.431, 9.195, 17.751], [7.016, 6.049, 9.756], [1.286, 1.812, 18.269], [6.514, 0.45, 12.762], [3.913, -0.021, 15.431], [10.016, 8.249, 13.864], [2.432, 8.064, 14.686], [4.387, 9.401, 12.761], [8.63, 2.377, 11.823], [9.959, 2.862, 13.912], [6.331, 3.259, 11.636], [6.322, 7.486, 16.6], [2.889, 8.28, 12.73], [4.834, 3.65, 15.127], [4.184, 6.045, 15.052]]}, "run_times": ["melt and quench of 2 cells with the learned potential PET-MAD, 64 runs (160 atoms): 1,938 to 5,224 s each on 4 vCPUs (AMD EPYC, Intel Xeon).", "r²SCAN relaxation, 127 runs (160 atoms): 118 to 1,087 s each on 16 vCPUs (AMD EPYC, Intel Xeon).", "HSE06 single point, 4 runs (160 atoms): 480 to 941 s each on 16 vCPUs (AMD EPYC, Intel Xeon)."]}